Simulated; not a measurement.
{"formula": "NaCaCrH6", "space_group": "F-43m", "property": "relaxed structure and formation energy", "method": {"name": "r²SCAN", "program": "dft", "known_error": "On compounds other than oxides and halides in our tests, it missed measured formation enthalpies by 0.06 eV per atom and volumes by 1.6% on average. Its competing phases and elements may have used any of our builds. Put on one zero, their energies agreed within 0.13 meV per atom in nine of ten, but about one magnetic run in fifty ended in another state."}, "notes": ["A learned potential took the relaxation's first steps, and DFT finished it. No distortion of lower symmetry was looked for, except any that an order of spins or orbitals brings, so the crystal may be unstable against one.", "The hull is built from a list of measured and predicted phases of these elements, in the same method. Most of those were relaxed by a learned potential and then loosely by DFT, which in a few left the potential's cell as it was.", "In our tests the cohesive energies of 22 transition metals missed by 0.4 eV per atom on average, and a compound carries its elements' errors in proportion.", "The formation energy leaves out zero-point energy, which matters with so much hydrogen.", "The formation energy is relative to bcc Na, fcc Ca, antiferromagnetic bcc Cr and H₂ molecules.", "Our list of phases has no other structure of this formula, so none was compared.", "Its gap is called direct or indirect in the zone of the magnetic cell, which is 4 times as large as the crystal's primitive cell and folds its bands.", "r²SCAN can choose the wrong magnetic order, or give one to a crystal that really has none."], "caution": "Some of these results are doubtful; see the notes after them.", "structure": {"cell": {"a": 7.234}, "sites": [["Na", "4a", 0, 0, 0], ["Ca", "4b", 0.5, 0.5, 0.5], ["Cr", "4c", 0.25, 0.25, 0.25], ["H", "24g", 0.0146, 0.25, 0.25]], "relaxed_in": "r²SCAN", "before_relaxation": {"source": "a calculated one, made by putting other elements into a structure from the Materials Project or the Crystallography Open Database and relaxing it with the learned potential PET-OMat", "space_group": "F-43m", "cell": {"a": 7.324}, "sites": [["Na", "4a", 0, 0, 0], ["Ca", "4b", 0.5, 0.5, 0.5], ["Cr", "4c", 0.25, 0.25, 0.25], ["H", "24g", 0.0153, 0.25, 0.25]]}}, "values": {"formation_energy_eV_per_atom": -0.364, "energy_above_hull_meV_per_atom": 0, "cohesive_energy_eV_per_atom": 2.66, "band_gap_eV": 3.19, "gap_is_direct": true, "least_direct_gap_eV": 3.19, "density_g_per_cm3": 2.13, "volume_Å3_per_atom": 10.52, "magnetic_order": "antiferromagnetic", "kind_of_order_is_decided_in_this_method": true, "net_moment_μB_per_formula_unit": 0.0, "dimensions_of_bonding": 3, "is_polar": false, "nearest_neighbours_Å": {"Cr–H": 1.7, "Ca–H": 2.56, "Na–H": 2.56}, "neighbours": {"Na": "12 H at 2.56 Å [NaH₁₂ cuboctahedron]", "Ca": "12 H at 2.56 Å [CaH₁₂ cuboctahedron]", "Cr": "6 H at 1.70 Å [CrH₆ octahedron]", "H": "1 Cr at 1.70 Å, 2 Na at 2.56 Å and 2 Ca at 2.56 Å"}, "shortest_distances_of_other_pairs_Å": {"Na–Cr": 3.13, "Ca–Cr": 3.13, "Na–Ca": 3.62}, "lowest_mixture_of_other_formulas": [{"formula": "CaCrH5", "space_group": "Pnma", "share_of_atoms": 0.518, "formation_energy_eV_per_atom": -0.351, "structure_is_by_analogy": true}, {"formula": "Na3CrH6", "space_group": "Pnma", "share_of_atoms": 0.37, "formation_energy_eV_per_atom": -0.263, "structure_is_by_analogy": true}, {"formula": "CaH2", "space_group": "Pnma", "share_of_atoms": 0.111, "formation_energy_eV_per_atom": -0.673, "structure_is_from": "the Materials Project"}], "energy_above_that_mixture_meV_per_atom": -10}, "notes_on_the_results": {"notes": ["Through its 12 H, Na shares faces with 6 Ca and 4 Cr, and corners with 12 Na. Through its 12 H, Ca shares faces with 6 Na and 4 Cr, and corners with 12 Ca. Through its 6 H, Cr shares faces with 4 Na and 4 Ca.", "The relaxed crystal is itself among the listed phases, one from our own calculations.", "Without a U, the gap in r²SCAN of a compound with moments on an open d shell can be several times too narrow."]}, "run_times": {"relaxation_and_ground_state": ["r²SCAN single point, 8 runs: from 5 s (9 atoms, 5×5×5 k-mesh, spin-polarised) to 14 s (36 atoms, 16 k-points, spin-polarised, light settings) on 4 vCPUs (Intel Xeon), summing to 58 s.", "r²SCAN single point, 2 runs (spin-polarised): 8 s (18 atoms, 256 k-points) and 19 s (36 atoms, 128 k-points) on 16 vCPUs (Intel Xeon).", "r²SCAN relaxation (9 atoms, 5×5×5 k-mesh, spin-polarised, 5 steps): 8 s on 4 vCPUs (Intel Xeon).", "r²SCAN single point with band energies, 3 runs (36 atoms, 128 k-points, spin-polarised): from 39 s (bands at 23 k-points) to 52 s (bands at 29 k-points) on 16 vCPUs (Intel Xeon), summing to 2.2 min.", "Together these used 47 vCPU-minutes."]}}